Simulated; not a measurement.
{"formula": "HgCdSeS", "space_group": "R3m", "property": "Raman spectrum", "method": {"name": "harmonic modes at Γ, from force constants by displacements in r²SCAN+rVV10, and Born charges and Raman tensors by perturbation theory in r²SCAN, with Placzek's formula for a powder's areas at 532 nm and 300 K, off resonance", "program": "The DFT code, with our own scripts for the modes, their symmetries and their areas", "known_error": "In our tests on 40 insulators, half of 110 measured Raman lines were met within 1.4%, and nine in ten within 7%."}, "notes": ["Strongest means of largest area. Widths aren't calculated, and a narrow line may stand taller.", "Only a few kinds of bond are examined in naming a mode's motion, so it may also stretch others.", "The values leave out spin–orbit coupling.", "The remaining notes are on the crystal's structure and ground state.", "The ground state's two gaps alone don't show whether spin–orbit coupling has inverted the bands."], "caution": "Some of these results are doubtful; see the notes after them.", "values": {"lines_allowed_by_symmetry": 6, "strongest_line_cm-1": null, "strongest_line_percent_of_area": null, "strongest_line_efficiency_1e-9_per_cm_per_sr": null, "total_efficiency_1e-9_per_cm_per_sr": null, "lines": [{"frequency_cm-1": 24, "symmetry": "E", "area_percent_of_strongest": null, "kinetic_energy_and_motion": "Cd 52%, Hg 31%"}, {"frequency_cm-1": 105, "symmetry": "A1", "area_percent_of_strongest": null, "kinetic_energy_and_motion": "Hg 48%, Cd 38%"}, {"frequency_cm-1": 140, "symmetry": "E", "area_percent_of_strongest": null, "kinetic_energy_and_motion": "Se 76%, Hg 22%"}, {"frequency_cm-1": 162, "symmetry": "A1", "area_percent_of_strongest": null, "kinetic_energy_and_motion": "Se 54%, Cd 35%"}, {"frequency_cm-1": 234, "symmetry": "E", "area_percent_of_strongest": null, "kinetic_energy_and_motion": "S 80%, Cd 19%; stretches Cd–S"}, {"frequency_cm-1": 252, "symmetry": "A1", "area_percent_of_strongest": null, "kinetic_energy_and_motion": "S 84%; stretches Hg–S"}], "optical_modes_by_where_symmetry_allows_them": {"Raman and infrared": "3A1 + 3E"}, "mean_electronic_permittivity": null}, "structure": {"cell": {"a": 4.239, "c": 20.782}, "sites": [["Hg", "3a", 0, 0, 0], ["Cd", "3a", 0, 0, 0.4917], ["Se", "3a", 0, 0, 0.6192], ["S", "3a", 0, 0, 0.1227]], "relaxed_in": "r²SCAN+rVV10", "starting_structure": "a calculated one from the Alexandria database"}, "ground_state": {"method": "r²SCAN+rVV10", "program": "dft", "energy_above_hull_meV_per_atom": 37, "magnetic_order": "none"}, "notes_on_the_results": {"notes": ["In r²SCAN+rVV10 the crystal has almost no gap, so any laser would be in resonance.", "In r²SCAN+rVV10 the least direct gap is only 0.17 eV, under our limit of 0.3 eV, below which the response to a field may not be converged.", "In r²SCAN+rVV10 the least direct gap is only 0.17 eV, under our limit of 0.7 eV, below which a response of third order depends strongly on the gap, and may not be converged. So the lines' areas, the permittivity and any longitudinal frequency are unsettled, and nothing that rests on them counts as a value.", "Its lines under 50 cm⁻¹ aren't counted among the strongest, in the shares or in the efficiencies. They lie close to the laser's own line, and their areas go nearly as the inverse square of an unsure frequency. As calculated, and in percent of the strongest line above 50 cm⁻¹, the area is 516 at 24 cm⁻¹.", "By the unsettled areas, the line of largest area above 50 cm⁻¹, at 105 cm⁻¹ and of symmetry A1, has an efficiency of 2455 × 10⁻⁹ per cm and steradian, and 34% of the area of all the transverse lines above 50 cm⁻¹. Together, they have 7216 × 10⁻⁹ per cm and steradian.", "The line at 234 cm⁻¹ is 98% as strong as the strongest, so a small error could make them change places.", "In the vibration at 105 cm⁻¹, with the largest move of an atom taken as 0.1 Å, the first-order changes of length include +0.08 Å for Hg–S (2.55 Å long), +0.03 Å for Cd–S (2.56 Å long), −0.06 Å for Hg–Se (2.64 Å long) and −0.03 Å for Cd–Se (2.65 Å long).", "With a least direct gap of only 0.17 eV in r²SCAN+rVV10, the Raman strengths are rough, and in our test a gap of 1.2 eV gave ZnO the wrong strongest line. They grow fast as a gap narrows, so any error in the gap shows in them, and a laser of 2.33 eV that is near the real gap, or above it, gives other strengths, by resonance.", "Polar modes are given at their transverse frequencies, with only the Raman area that is scattered within about 15 cm⁻¹ of those. Their longitudinal and oblique waves scatter at other frequencies, up to 272 cm⁻¹, and are left out of the lines, the total and the shares.", "In its harmonic spectrum, by frozen waves, a mode at Γ or on the zone's boundary is too soft, beside the calculation's noise, to be sure of its frequency or that it's real.", "The remaining notes are on the crystal's structure and ground state.", "In r²SCAN+rVV10, a gap as narrow as this crystal's is often half the real one, or less."]}, "run_times": {"this_property": ["r²SCAN+rVV10 finite-difference Γ-point phonons with their ground state, 2 runs (4 atoms): 42 s (392 k-points) and 77 s (1,372 k-points) on 16 vCPUs (AMD EPYC).", "r²SCAN DFPT permittivity and Born charges with their ground state (4 atoms, 392 k-points, 1,568-point k-mesh for the density and further k-points of its own for the field's response): 65 s on 16 vCPUs (AMD EPYC).", "r²SCAN DFPT Raman tensors and χ⁽²⁾ with their ground state (4 atoms, 6×6×6 k-mesh, 18×18×18 k-mesh for the density and further k-points of its own for the field's response): 4.6 min on 16 vCPUs (AMD EPYC).", "Together these used 2.0 vCPU-hours."]}}